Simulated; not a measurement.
{"formula": "Rb3ThPu2Te6", "space_group": "C2/m", "property": "Bader charges", "method": {"name": "r²SCAN+rVV10, with Bader's analysis of the density", "program": "our DFT code", "known_error": "In our tests on over 100 crystals, our DFT code's and VASP's mean charges of an element differed by 0.01 e in the median, and by about 0.3 e at most, in perchlorates, where our DFT code's match a calculation with all the electrons."}, "notes": ["A Bader charge is not an oxidation state: in a salt it's usually smaller, and in an alloy it also counts how the atoms share the space.", "Our own script averages the atoms' charges, and gives any maximum of the density on a bond between two like atoms of a non-metal or metalloid to those atoms.", "Electrons between the atoms, as in an electride, count as an atom's unless the density has a maximum there.", "The values leave out spin–orbit coupling.", "The remaining notes are on the crystal's structure and ground state.", "A partly filled 5f shell has several states in r²SCAN, and a calculation can end in one that is up to 0.1 eV per atom above the lowest, with another gap and another ranking of the magnetic orders. In our tests, r²SCAN's volumes for metals with moments on plutonium ran from 6% too small to 10% too large.", "The ground state's moments on plutonium are the spins alone, without the orbital moments that spin–orbit coupling brings. The real moments on plutonium, and their order, may be quite different, and in many such metals they vanish.", "r²SCAN+rVV10 can give a metal moments that are too large, or that the real one lacks, and can choose the wrong order."], "caution": "The crystal's structure or ground state is in some doubt; see the notes after the results.", "values": {"mean_charges_e": {"Rb": 0.78, "Th": 2.06, "Pu": 1.52, "Te": -1.24}, "mean_basin_volumes_Å3": {"Rb": 30.0, "Th": 24.4, "Pu": 24.7, "Te": 50.8}}, "structure": {"cell": {"a": 8, "b": 13.926, "c": 8.829, "beta": 107.7}, "sites": [["Rb", "2a", 0, 0, 0], ["Rb", "4g", 0, 0.3311, 0], ["Th", "2d", 0, 0.5, 0.5], ["Pu", "4h", 0, 0.1665, 0.5], ["Te", "4i", 0.2407, 0, 0.7071], ["Te", "8j", 0.2327, 0.3363, 0.7069]], "relaxed_in": "r²SCAN+rVV10", "starting_structure": "a calculated one from the Alexandria database"}, "ground_state": {"method": "r²SCAN+rVV10", "program": "our DFT code", "energy_above_hull_meV_per_atom": 0, "magnetic_order": "antiferromagnetic"}, "notes_on_the_results": {"notes": ["The remaining notes are on the crystal's structure and ground state.", "Relaxing the crystal in its magnetic order failed or led to another order, so its structure is not its own minimum.", "The ground state's Fermi level lies less than 0.1 eV above a gap of about 0.4 eV, with 2 electrons between them for every 24 atoms. DFT can miss strong correlation in the 5f bands of plutonium, so the real states at the Fermi level may be quite different."]}, "run_times": {"this_property": ["Our DFT code, r²SCAN+rVV10 single point with Bader charges (24 atoms, 100 k-points, spin-polarised): 23 min on 16 vCPUs (Intel Xeon)."]}}